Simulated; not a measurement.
{"step": "AlH3(N(CH3)3)* → AlH2(N(CH3)3)* + H*", "covered_by": "iPr-amd*, 1 in the cell, or 0.6 a nm²", "abbreviations": {"iPr-amd": "N,N'-diisopropylacetamidinate, C8H17N2"}, "face": "NiAl(110)", "about": "Part of a network of reactions for the thermal atomic layer deposition of NiAl on itself. The slab was cut from the crystal at rev-vdW-DF2's lattice (a = 2.881 Å), and is 6.2 Å thick, with its lowest 50% of atoms held and Al and Ni outermost. In rev-vdW-DF2 it had the lowest surface energy of 8 endings of 5 low-index faces that aren't polar, each in its smallest cell, at chemical potentials midway between those of the film's equilibria with its two neighbouring solids. In rev-vdW-DF2's tests of this slab with Cl, CO and an adatom, a finer k-mesh than the energies' moved an energy of adsorption by up to 0.02 eV (1.2%), a wider cell (where the site was the same) by 0.01 eV (1.1%), and more held layers by 0.04 eV (2.9%), where the percentages are of those energies' mean size.", "method": "Plane-wave PAW DFT in our DFT code. rev-vdW-DF2 made the structures and vibrations, from starts that learned potentials proposed, and r²SCAN+rVV10, optB88-vdW and RPBE are single points on those structures. optB88-vdW is close kin to rev-vdW-DF2, so their agreement shows little. RPBE has no dispersion, so it binds large fragments too weakly, to the slab and to each other. A star marks what is adsorbed. Energies are electronic, with no zero-point energy unless they say so. PET-MAD ran with D3 dispersion. The slab is Al56Ni56, with its lowest 56 atoms held, in a cell of 1.64 nm² by 25 Å, with a dipole correction. Its k-mesh is 2×2 shifted for structures and 3×3 for energies, which are extrapolated from a Gaussian smearing of 0.2 eV. Each energy had a search for lower electronic states. rev-vdW-DF2's also tested for a magnet, and the other methods have spin only where it found one. In a bond or a structure the slab's atoms are marked (s) and the layer's (l), and z is from the slab's highest atom under the layer alone. Atoms count as bonded within 1.22 times the sum of their covalent radii plus 0.1 Å, and hollows of different stacking aren't told apart. Wavenumbers are with the slab held still, so by the reduced mass the stretch of a bond to one of its atoms is too low, by up to about half where that atom is much the lighter. The layer is held still too, so the stretch of a heavy atom's bond to one of its light atoms can be several times too low. The layer's copies are spectators, and whatever the equation names is added to them. Every structure has that same count, which stay whole on the slab but are arranged anew, and its energy is taken against the layer alone, as its own search arranged it, which needn't be the lowest way. What is added can squeeze the spectators into the rest of a small cell, which can cost more than on a wide face at this coverage. Only a metal atom that is added, bare or in a complex, may bond to spectators, and not if one of its ligands is their like. Any other bond to one counts as another species, and so as another step. Whether such a layer would form, or last at a process's temperature, isn't tested here. Each reactant and product is at its lowest found, in a cell of its own with the whole layer. But AlH3(N(CH3)3)* was sought by landing the free molecule, so a lower form may lie behind a barrier. A path may pass through such a form, and the values still count from the given one.", "the_layer_alone_in_rev-vdW-DF2": {"copies_by_their_bonds": {"N to 1 Al (×2)": 1}}, "search": "The learned potential PET-MAD began 18 scans and 40 guesses with the bonds half made, tried tops in 64 further arrangements of the spectators, and refined the lowest. DFT tried 3 of its lowest paths, and a lower one may exist. Moves between sites, of the spectators too, are taken to be faster than the step.", "known_errors": ["Against 15 barriers of small molecules on Ru, Rh, Ir and NiAl, derived from measurements (three are those of functionals that match molecular beams, one of them RPBE), the mean absolute error was 0.41 eV (46% of the mean size) in rev-vdW-DF2, 0.50 (55%) in r²SCAN+rVV10, 0.35 (39%) in optB88-vdW and 0.16 (18%) in RPBE. On average rev-vdW-DF2 put the 7 from the gas 0.56 eV (77%) too low, the 5 splittings on the surface 0.29 eV (31%) too low and the 3 recombinations 0.28 eV (22%) too high. In rev-vdW-DF2, 29 differences between them of over 0.2 eV (0.87 on average) were 58% off, and 86% had the right sign. So rev-vdW-DF2 missed our pass mark (0.2 eV and 25%, with differences under 50% off and 85% right in sign). RPBE met it. Trends between faces are barely tested. No measured case had a halogen, a precursor or a large ligand, or was on Mo or a silicide.", "In all 26 whole reactions that were checked against tabulated enthalpies (of metal halides, carbonyls and RuO₄), all four methods put the way from the gaseous precursor to the film too far uphill, by a mean 1.6 to 1.9 eV a molecule (47% to 57% of the mean size). Their spread doesn't show this error, and how it's shared among the steps is unknown.", "That check is of clean faces. Among spectators only two values were checked, water's binding among O on Ru and CO's barrier to burning among O on Rh (with 0.44 of a layer, against the measured 0.5), and the mean absolute error was 0.18 eV (20% of the mean size) in rev-vdW-DF2, 0.33 (37%) in r²SCAN+rVV10, 0.18 (21%) in optB88-vdW and 0.27 (30%) in RPBE. These are too few for a pass.", "A lower arrangement may exist. A fragment that is no step's reactant has seldom had such a start.", "Of 161 random states and tops on covered faces, a search twice as long from another seed found one lower by over 0.1 eV for 29 (18%), by 1.12 eV at most, and only a higher one for 25. It found one for 1 of the 2 that had none.", "In 14 random cases with no spin in the narrower cells, VASP's r²SCAN+rVV10 gave the saddles' heights over their two ends within 0.008 eV of this program's on average (1.0% of their mean size), and 0.04 eV at worst."], "outcome": "The top is a saddle that was converged on DFT's forces, with a negative curvature along its mode. DFT relaxations from its two sides gave the structures before and after it. Those could stop at 0.05 eV/Å, so either may be a shelf and no true minimum.", "top_above_the_reactants_eV": {"covered": {"rev-vdW-DF2": 0.08, "r²SCAN+rVV10": 0.07, "optB88-vdW": 0.1, "RPBE": 0.09, "range": "0.03 eV, of values near zero (0.03 eV without RPBE)"}, "clean": {"rev-vdW-DF2": 0.1, "r²SCAN+rVV10": 0.09, "optB88-vdW": 0.12, "RPBE": 0.1}}, "top_above_the_free_molecule_eV": {"covered": {"rev-vdW-DF2": -1.82, "r²SCAN+rVV10": -2.19, "optB88-vdW": -1.73, "RPBE": -0.87, "range": "1.32 eV, 80% of their mean size (0.46 eV without RPBE)", "signs": "agree"}, "clean": {"rev-vdW-DF2": -1.85, "r²SCAN+rVV10": -2.26, "optB88-vdW": -1.71, "RPBE": -0.95}}, "rise_of_the_top_from_the_clean_face_eV": {"rev-vdW-DF2": 0.03, "r²SCAN+rVV10": 0.07, "optB88-vdW": -0.02, "RPBE": 0.09, "range": "0.11 eV, of values near zero (0.09 eV without RPBE)", "signs": "too near zero to tell"}, "entrance": "PET-MAD pressed the molecule through the layer onto the slab and lifted it off in several ways, and DFT relaxed only the highest point of the lowest one or two, with the height of its centre held and springs that keep its bonds from stretching far, which can raise it. A point whose layer then moved by over 0.8 Å is passed over, so the easiest way in may be lower. It lay 3.2 Å from the slab, and at -0.50 eV against the free molecule in rev-vdW-DF2. So no clear barrier over the gas was seen, but the potential may hide one further in. The layer moved by up to 0.3 Å in that relaxation, so a point further in may lie higher.", "rates": {"about": "By transition-state theory, at kT/h over the highest in free energy of the top and the two sides, with no tunnelling, diffusion or count of equivalent paths. Where two fragments meet, a constant is per site, and is to be multiplied by both coverages. The adsorbate's atoms vibrate harmonically on a rigid slab, with imaginary modes and those under 50 cm⁻¹ raised to that, which understates the entropy of what is loosely bound. They leave out the layer's own vibrations and the entropy of its arrangements. The products apart have no energy here, so no rise to them is counted.", "°C": [200, 300, 400], "forward": {"rev-vdW-DF2_zero_point_change_to_the_top_eV": -0.05, "rev-vdW-DF2_prefactor_over_the_top_at_300_°C_per_s": "9.1e+12", "log10_rate_constant_per_s": {"rev-vdW-DF2": [12.6, 12.7, 12.8], "r²SCAN+rVV10": [12.7, 12.8, 12.8], "optB88-vdW": [12.4, 12.5, 12.6], "RPBE": [12.5, 12.6, 12.7], "range": [0.3, 0.3, 0.2], "range_without_RPBE": [0.3, 0.3, 0.2]}}, "from_the_gas": {"about": "Of an ideal gas that is trapped at every collision, and then either leaves or takes this step, on 15 sites a nm². It assumes a free way to where the path begins, which may be a ready hole in the layer, so the real chance may be orders of magnitude lower.", "collisions_per_site_and_s_at_10_Pa": [8600.0, 7800.0, 7200.0], "log10_chance_per_collision_if_the_way_in_is_free": {"rev-vdW-DF2": [0.0, 0.0, 0.0], "r²SCAN+rVV10": [0.0, 0.0, 0.0], "optB88-vdW": [0.0, 0.0, 0.0], "RPBE": [0.0, 0.0, 0.0], "range": [0.0, 0.0, 0.0], "range_without_RPBE": [0.0, 0.0, 0.0]}}}, "in_rev-vdW-DF2": {"apart": {"AlH3(N(CH3)3)*": "Al to 2 Al and 2 Ni; H to 1 Ni (×2)"}, "along_the_path": {"before": {"eV_against_the_top_on_the_structures_mesh": -0.08, "parting_Al1–H15_Å": 1.84, "bonded": "Al to 2 Al and 2 Ni; H to 1 Ni (×2)"}, "top": {"eV_against_the_top_on_the_structures_mesh": 0.0, "parting_Al1–H15_Å": 2.4, "bonded": "Al to 2 Al and 2 Ni; H to 1 Al and 1 Ni; H to 1 Ni"}, "after": {"eV_against_the_top_on_the_structures_mesh": -0.12, "parting_Al1–H15_Å": 3.03, "bonded": "Al to 2 Al and 2 Ni; H to 1 Al and 2 Ni; H to 1 Ni"}}, "at_the_top": {"bonds_to_the_slab_Å": {"Al1–Ni(s)": [2.4, 2.41], "Al1–Al(s)": [2.88, 3.02], "H15–Ni(s)": [1.55], "H15–Al(s)": [2.03], "H17–Ni(s)": [1.58]}, "own_bonds_Å": {"Al1–N6": 2.1, "C2–N6": 1.49, "N6–C7": 1.49, "N6–C11": 1.48, "Al1–H16": 1.61, "Al1–H17": 1.84}, "bader_charge_e": 0.34, "bader_charges_e": {"Al1": 2.0, "C2": 0.28, "N6": -1.12, "C7": 0.28, "C11": 0.27}, "work_function_eV": {"the_layer_alone": 3.99, "with_it": 3.25}, "wavenumbers_cm-1": "272i 40 53 61 119 144 168 240 253 263 292 316 340 357 414 420 433 493 550 684 803 945 978 982 1031 1080 1084 1211 1219 1228 1383 1388 1421 1424 1428 1437 1449 1451 1462 1529 1600 1766 2907 2921 2926 2989 3003 3009 3018 3035 3047", "to_the_nearest_spectators_Å": ["H13–H(l) 2.64"], "structure_Å": "Al1 0.00 0.00 1.75; C2 1.89 -0.05 3.91; H3 1.39 0.90 4.12; H4 2.33 -0.46 4.84; H5 2.69 0.11 3.18; N6 0.90 -1.01 3.35; C7 -0.18 -1.25 4.34; H8 -0.89 -1.97 3.92; H9 0.25 -1.66 5.27; H10 -0.69 -0.30 4.55; C11 1.58 -2.29 3.07; H12 0.88 -3.00 2.61; H13 2.42 -2.13 2.37; H14 1.97 -2.72 4.01; H15 1.57 1.63 0.97; H16 -0.63 1.11 2.73; H17 -1.34 -1.22 1.42; Al(s) -1.25 1.59 -0.30; Al(s) 1.25 -1.84 -0.29; Ni(s) 1.20 0.69 -0.21; Ni(s) -1.14 -1.00 -0.13; Al(s) 1.14 3.20 -0.24; H(l) 3.93 -4.28 2.68"}}, "notes": ["Some of the clean face's values are from a cell of another width."], "run_times": ["a search for a fragment's layers with the learned potential PET-MAD (274 atoms): 4,321 s on 16 vCPUs (AMD EPYC).", "anneals by molecular dynamics, and relaxations with a learned potential, and not DFT (139 atoms): 133 s on one shared H100.", "relaxations with a learned potential, and not DFT (139 atoms): 2 s on one shared H100.", "rev-vdW-DF2 relaxation of a slab in our DFT code, 5 runs (139 atoms): 253 to 486 s each on 16 vCPUs (AMD EPYC).", "rev-vdW-DF2 single point on a slab in our DFT code, with a search for lower electronic states, 4 runs (139 to 156 atoms): 71 to 593 s each on 16 vCPUs (AMD EPYC, Intel Xeon).", "a search for a fragment's poses with the learned potential PET-MAD (129 atoms): 1,494 s on 16 vCPUs (Intel Xeon).", "a search for a step's saddles with the learned potential PET-MAD, 2 runs (129 to 156 atoms): 908 to 1,389 s each on 16 vCPUs (AMD EPYC, Intel Xeon).", "a search for a fragment's poses among spectators with the learned potential PET-MAD (156 atoms): 2,226 s on 16 vCPUs (Intel Xeon).", "rev-vdW-DF2 search for a saddle and its ends in our DFT code, with the learned potential PET-MAD choosing the steps (156 atoms): 1,413 s on 16 vCPUs (AMD EPYC).", "r²SCAN+rVV10 single point on a slab in our DFT code, with a search for lower electronic states, 2 runs (139 to 156 atoms): 403 to 424 s each on 16 vCPUs (Intel Xeon).", "optB88-vdW single point on a slab in our DFT code, with a search for lower electronic states, 2 runs (139 to 156 atoms): 91 to 194 s each on 16 vCPUs (AMD EPYC, Intel Xeon).", "RPBE single point on a slab in our DFT code, with a search for lower electronic states, 2 runs (139 to 156 atoms): 71 to 128 s each on 16 vCPUs (AMD EPYC).", "rev-vdW-DF2 force constants of an adsorbate by finite differences in our DFT code, 3 runs (156 atoms): 1,058 to 1,907 s each on 16 vCPUs (AMD EPYC, Intel Xeon)."]}